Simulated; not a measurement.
{"formula": "CuS2F", "space_group": "C222_1", "property": "orbital make-up of the electronic states", "method": {"name": "r²SCAN+rVV10, with Löwdin's projections of the states", "program": "our DFT code", "known_error": "In our tests on 61 crystals, our DFT code and VASP agreed within 0.05 eV on a centre and 1 point on a share nine times in ten, but another choice of orbitals often changes a share by 10 to 60% of itself, and typically moves a centre by 0.1 eV, or by 0.3 for an early metal's d and 0.7 for a metal's p."}, "notes": ["Our DFT code projects the states on free atoms' orbitals, made orthogonal by Löwdin's method, and our own script averages over energy, so counts and shares are approximate.", "A shell's centre is the mean energy of the middle 80% of its filled states, over all its element's atoms, and its marks are the means around their 10% and 90% points. Its count includes its share of the bonds, so a formally empty shell has one too.", "What a shell has below the lowest energy that is counted, as in the 2s bands of N, O and F, is left out, so its count can be short.", "Energies are from the Fermi level, and states are counted down to −12 eV. A shell may have gaps between its marks, so its centre is a mean and needn't be a level. Weight in a distant band can pull a mark far out, and the centre too.", "Densities of states are of both spins, and are converged to about 5%, except beside narrow peaks and in dips. Those at the Fermi level are averaged over about 0.1 eV, so beside a steep edge they take in its tail.", "The rest of the states lies in shells that aren't named, such as most elements' outer s, or in no orbital, as between the atoms. Most metals' empty p shells aren't projected on, so their neighbours' counts and shares take in part of that weight."], "caution": "The crystal's structure or ground state is in some doubt; see the notes after the results.", "values": {"filled_shells": {"Cu 3d": {"electrons_per_atom": 9.5, "centre_eV": -2.54, "lower_mark_eV": -4.9, "upper_mark_eV": -1.2}, "S 3p": {"electrons_per_atom": 4.0, "centre_eV": -4.22, "lower_mark_eV": -6.9, "upper_mark_eV": -1.1}, "F 2p": {"electrons_per_atom": 5.7, "centre_eV": -4.44, "lower_mark_eV": -6.4, "upper_mark_eV": -2.1}}, "states_at_the_fermi_level_per_eV_per_atom": 0.12, "mean_states_per_eV_per_atom_in_ranges_from_the_fermi_level": {"−1.5 to 0 eV": 0.55, "−0.3 to 0 eV": 0.11, "0 to 0.3 eV": 0.13, "0 to 1.5 eV": 0.33}, "shares_at_the_fermi_level_percent": {"S 3p": 62, "Cu 3d": 29, "F 2p": 4, "the rest": 6}, "states_at_the_fermi_level_per_eV_per_atom_of_its_element": {"Cu 3d": 0.14, "S 3p": 0.15, "F 2p": 0.018}}, "structure": {"cell": {"a": 7.384, "b": 6.614, "c": 5.152}, "sites": [["Cu", "4a", 0.1818, 0, 0], ["S", "8c", 0.1278, 0.3584, 0.7884], ["F", "4b", 0, 0.0987, 0.25]], "relaxed_in": "r²SCAN+rVV10", "starting_structure": "a calculated one from the Alexandria database"}, "ground_state": {"method": "r²SCAN+rVV10", "program": "our DFT code", "energy_above_hull_meV_per_atom": 36, "magnetic_order": "none"}, "notes_on_the_results": {"notes": ["Within 1.5 eV of the Fermi level the density of states, per eV and atom and averaged over about 0.1 eV, is highest (1.11) at −1.35 eV. It stays above half of that from −1.68 to −0.58 eV, which reaches beyond those 1.5 eV. Within 1.5 eV of the Fermi level it is lowest (0.11) at −0.15 eV.", "The remaining notes are on the crystal's structure and ground state.", "The crystal's strongest bonds, judged by their lengths, formed layers before its relaxation, and now form a three-dimensional network."]}, "run_times": {"this_property": ["Our DFT code, r²SCAN+rVV10 single point with density of states (8 atoms, 7×7×7 k-mesh, 13×13×13 k-mesh for the density of states): 18 s on 16 vCPUs (AMD EPYC)."]}}